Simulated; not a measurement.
{"formula": "Y2FeRh5B2", "space_group": "P4/mbm", "property": "magnetocrystalline anisotropy and orbital moments", "method": {"name": "r²SCAN with spin–orbit coupling, in the projected form, by second variation, summed by tetrahedra, without the spins' canting", "program": "dft", "known_error": "On 20 ferromagnetic metals in our tests, given their measured structures and orders, it had the measured easy direction for 16 and the anisotropy constant within a factor of two for 10, but another order can reverse its sign. r²SCAN has no unique form for spins that can tilt. On 60 random magnets with small cells, in the DFT code but with smearing, older PAW data and coarser k-meshes, the spin–orbit part in its multicollinear form, which we trust less, differed from the projected form's by a median of 21%, and had the other sign for 6."}, "notes": ["The anisotropy is for 0 K, and includes the dipolar energy. We haven't tested the orbital moments against measurements.", "An element's sites are numbered as they come in the structure.", "The remaining notes are on the crystal's structure and ground state.", "r²SCAN puts the magnetic metals Cr, Fe and Co too low in energy beside many of their compounds, so one that has been made can seem unstable, most of all where that element is among its competing phases.", "r²SCAN can give a metal moments that are too large, or that the real one lacks, and can choose the wrong order."], "structure": {"cell": {"a": 9.463, "c": 3.152}, "sites": [["Y", "4g", 0.1759, 0.6759, 0], ["Fe", "2a", 0, 0, 0], ["Rh", "2c", 0, 0.5, 0.5], ["Rh", "8j", 0.0692, 0.2185, 0.5], ["B", "4g", 0.378, 0.878, 0]], "relaxed_in": "r²SCAN", "starting_structure": "a calculated one from the Alexandria database"}, "values": {"anisotropy_constant_MJ_per_m3": -0.92, "anisotropy_energy_meV_per_magnetic_atom": -0.81, "easy_plane_at_right_angles_to": "c", "direction_is_clear_of_the_k_point_error": true, "field_that_turns_it_out_of_the_plane_T": 6.0, "spin_magnetisation_T": 0.38, "orbital_moments_μB": {"spins along c": {"Y": -0.002, "Fe": 0.053, "Rh1": 0.003, "Rh2": 0.019}, "spins along a": {"Y": -0.004, "Fe": 0.061, "Rh1": 0.003, "Rh2": 0.021}}}, "ground_state": {"method": "r²SCAN", "program": "dft", "energy_above_hull_meV_per_atom": 33, "magnetic_order": "ferromagnetic"}, "notes_on_the_results": {"notes": ["Spin–orbit coupling is added to the collinear state by second variation. In r²SCAN the spin moments within atomic spheres are Y −0.04, Fe 3.53, Rh1 0.09, Rh2 0.32 μB. The magnetic atoms are taken to be those of Fe.", "The spins lie in the plane at right angles to c. Along c they cost 0.81 meV per magnetic atom more, so K = −0.92 MJ/m³, to within about 0.03 from the k-points and how they are summed.", "In meV per magnetic atom, the energy along a less that along c is made of −0.83 from spin–orbit coupling in second variation with smearing, −0.05 from removing the smearing and +0.06 from the dipolar fields between the atoms (without a sample's shape). Half the change in each element's spin–orbit energy is Y +0.03, Fe −0.13, Rh −0.72, B +0.00. That splits what two elements cause together equally between them, and would add up to the first part if second order were exact.", "Orbital moments are means over a site's atoms, projected on orthogonalised (Löwdin) atomic orbitals, in second variation, and positive where parallel to the atom's spin.", "As a magnet it has no easy axis, and so no magnetic hardness.", "The dipolar part is summed over the spin density of the run without spin–orbit coupling. It leaves out each atom's field on itself, taking an atom to be all the points that lie nearest to it.", "In its projected form, r²SCAN sees the spin density only along the direction that is being tested, so a tilt of the spins away from that direction has no exchange field. Symmetry lets the spins cant when they lie along some of these directions. The projected form leaves out the energy of that canting, which can exceed the whole anisotropy, and reverse its sign.", "The finest k-mesh has 1,296 points. The directions' energies are summed on it by tetrahedra, which have no smearing but converge more slowly with the k-mesh. The density, the spin and orbital moments and the elements' shares have a Gaussian smearing of 0.1 eV. The PAW data and the cutoff, of 561 eV, are the defaults of the DFT code."]}, "run_times": {"this_property": ["r²SCAN single point (20 atoms, 162 k-points, spin-polarised): 21 s on 8 vCPUs (Intel Xeon).", "NumPy and SciPy, dipolar sum over the spin density: 8 s on 8 vCPUs (Intel Xeon).", "r²SCAN single point with force-theorem magnetic anisotropy, continued from the converged state (20 atoms, 162 k-points, 1,296-point k-mesh for the non-self-consistent bands, spin-polarised): 3.6 min on 8 vCPUs (Intel Xeon).", "Together these used 33 vCPU-minutes."]}}